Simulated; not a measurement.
{"material": "amorphous SiO₂/largely crystalline HfO₂ with an oxide layer of 50% Dy and 50% Ra", "family": "dipole layers between amorphous silica and largely crystalline hafnia", "design": {"dopant": "Dy", "codopant": "Ra", "share": 50}, "added_cations_1e14_per_cm2": {"Dy": 3.63, "Ra": 3.63}, "method": "Learned potentials made this structure. NEP89 quenched the two films, and PET-MAD relaxed them, and then, with every mass set to 25 u, melted the middle of the stack at 5000 K, held it at 3200 K for 4.5 ps, cooled it to 1400 K in 9 ps and then to 100 K, and relaxed it. r²SCAN in our DFT code at 500 eV (PAW, Γ point, dipole correction) then relaxed it for up to 12 steps, towards 0.12 eV/Å. Atoms tagged 0 stayed where the potentials put them, and those tagged 2 moved as one body. The undoped stacks' and crystalline oxides' values were calculated beforehand in our DFT code, with the same PAW files. A threshold shift is the vacuum step of a blank, which is the same stack with a layer of HfO₂, less this stack's. The learned potential is poor for open 4f shells, so it melted Y in place of Dy, and only the DFT relaxation tells the two apart. There Dy is trivalent, with its 4f electrons held in the core, so their levels are left out of the gap.", "check_against_measurements": "This method missed its check: for six elements, differences between mean shifts were 0.32 V off, where 0.25 was allowed and predicting no change gives 0.44. That supports a large change's direction, and not its size. The other quantities are unchecked. Measured with Dy alone, in other stacks: about −0.25 V from a 1 nm cap, of which an unknown share reached the interface (Van Elshocht et al., Journal of Vacuum Science and Technology B 27, 209, 2009). No measured shift was compared for Ra.", "limits": "There is no silicon channel, gate metal or fixed charge, and the layer was put at the interface by hand. The potentials have no explicit long-range electrostatics. PET-MAD's energies favour large dipoles more than r²SCAN's do, so it probably exaggerates differences between layers. The slab's free faces can set its gap. The melt's height is fixed by an assumed volume for each oxide, which the added thickness mostly repeats.", "note": "This is one small glass. Its step scatters from glass to glass by 0.6 to 1.2 V, depending on the layer, so only the mean of many is a prediction. A state's shares are as our DFT code divides it among the atoms, and another division would give other shares.", "caution": "Some of these results are doubtful; see the notes after them.", "zero_of_the_shifts": "The blank only adds HfO₂ to HfO₂, which should shift nothing, yet its vacuum step lies 0.26 ± 0.05 V from that of the stack with no layer, for an unknown cause. So the zero of these shifts is unsure by about that much, and those from the blank were mostly more negative than the measured ones.", "threshold_shift_of_all_cells_V": {"mean": -0.805, "standard_error": 0.084, "cells": 126, "mean_from_the_stack_with_no_layer": -0.534}, "r2SCAN": {"vacuum_step_hafnia_less_silica_eV": -1.305, "slab_gap_eV": 3.441, "highest_filled_state_shares": {"Si": 0.0, "O": 0.9, "Hf": 0.02, "Dy": 0.03, "Ra": 0.05}, "lowest_empty_state_shares": {"Si": 0.0, "O": 0.38, "Hf": 0.53, "Dy": 0.0, "Ra": 0.08}, "threshold_shift_V": -0.717, "largest_force_left_eV_per_angstrom": 0.071, "dopants": {"Dy": {"effective_coordination_number": 5.02, "oxygen_bond_angstrom": 2.257, "share_of_its_oxygens_on_Si": 0.5, "share_of_its_oxygens_on_Hf": 0.5}, "Ra": {"effective_coordination_number": 4.97, "oxygen_bond_angstrom": 2.748, "share_of_its_oxygens_on_Si": 0.21, "share_of_its_oxygens_on_Hf": 0.74}}, "Si_O_Si_bridges": 43, "oxygens_on_one_Si": 10, "O_O_bonds": 0}, "structure_from_the_learned_potentials": {"cell_angstrom": [10.5, 10.5, 30.0], "elements": "Si O Si O Si O Si Si O O O Si O Si O O O Si O O O O Si O Si O O O O Si O O O O O O Si Si Si Si Si O O O O O Si O O O O O O O O O Si O O O Si Si O O O Si O Si O O Si Si O O Hf Hf O O Hf O Hf O O O O Hf Hf O Hf O Hf O O Hf O O O O O Hf O Hf O O O O Hf O O O O Hf O O Hf O O Hf Hf O O Hf O Hf Hf O Hf O O O Hf O O O Hf O O O O O O Hf Hf O O O Dy O O Dy O Ra O O Ra O Dy Ra O O Dy Ra", "tags": "010100001111110111111101100110010010111010000111100000100001010011010010121221122121122112221112211121211111221211112211122212121221221222121222111111111111111111", "positions_angstrom": [[3.743, 9.258, 7.474], [5.056, 4.379, 10.788], [0.996, 9.025, 6.632], [3.725, 1.985, 11.12], [5.669, 6.847, 7.64], [3.729, 0.395, 7.687], [1.188, 6.043, 6.313], [9.689, 3.949, 6.082], [8.443, 8.492, 10.028], [6.292, 5.348, 13.396], [8.354, 6.927, 13.624], [10.337, 1.465, 9.874], [1.023, 7.722, 10.459], [2.339, 1.056, 11.134], [6.398, 7.084, 9.065], [0.532, 3.415, 12.991], [8.708, 4.47, 12.504], [8.121, 8.529, 13.319], [0.338, 5.037, 10.229], [10.291, 10.434, 10.457], [7.407, 6.31, 11.219], [4.58, 4.455, 16.439], [3.985, 4.706, 6.434], [1.473, 4.925, 15.003], [5.442, 9.462, 12.055], [5.349, 4.508, 5.508], [6.988, 3.467, 7.342], [9.524, 2.517, 10.84], [8.82, 1.965, 13.336], [10.188, 5.199, 8.747], [9.614, 4.097, 7.709], [2.3, 10.074, 10.526], [8.946, 6.193, 9.032], [3.477, 3.138, 6.673], [2.13, 0.994, 12.744], [4.702, 2.614, 8.754], [7.709, 5.701, 12.672], [9.041, 9.613, 11.004], [4.888, 2.902, 10.33], [4.295, 1.884, 7.37], [9.547, 3.085, 12.383], [2.595, 9.152, 6.325], [4.532, 5.652, 7.685], [8.241, 4.316, 5.376], [0.747, 9.041, 8.243], [1.372, 1.912, 10.121], [1.357, 6.169, 10.894], [7.953, 0.301, 11.198], [2.862, 5.919, 10.543], [8.18, 1.117, 6.338], [0.695, 7.567, 5.966], [9.844, 1.242, 8.347], [0.072, 10.287, 6.144], [0.232, 5.026, 5.495], [5.619, 10.14, 10.53], [2.716, 5.594, 5.909], [6.854, 4.629, 6.191], [5.634, 1.477, 6.558], [7.288, 1.22, 8.749], [6.241, 2.175, 10.905], [9.772, 1.103, 6.696], [1.588, 4.632, 13.414], [5.046, 8.304, 7.137], [3.22, 8.6, 8.867], [1.142, 5.961, 12.537], [7.822, 7.011, 9.81], [6.85, 6.189, 6.7], [1.769, 8.869, 9.554], [0.929, 5.877, 7.924], [10.278, 2.436, 5.898], [6.746, 0.803, 10.239], [7.044, 1.832, 7.253], [6.907, 1.247, 20.171], [3.015, 3.052, 22.611], [8.734, 2.937, 16.886], [1.766, 6.544, 24.198], [5.869, 4.799, 24.621], [9.172, 10.029, 18.941], [0.359, 8.559, 19.113], [0.619, 4.795, 24.624], [1.766, 3.046, 24.197], [1.352, 10.396, 19.222], [8.264, 3.046, 22.612], [4.133, 1.423, 20.985], [0.007, 4.267, 17.312], [9.678, 8.294, 23.093], [7.016, 3.047, 24.198], [4.362, 8.308, 12.15], [3.144, 2.954, 20.356], [0.622, 8.295, 24.618], [4.428, 8.298, 23.093], [5.543, 10.048, 22.808], [3.661, 2.703, 18.44], [6.079, 5.44, 18.249], [6.798, 4.663, 20.061], [0.621, 1.297, 24.62], [8.263, 6.55, 22.611], [5.129, 10.453, 17.304], [2.069, 7.909, 19.99], [7.236, 1.1, 14.142], [3.062, 4.8, 24.57], [8.322, 6.724, 20.404], [0.292, 6.543, 22.808], [3.054, 2.084, 15.584], [4.614, 6.656, 18.965], [9.526, 8.352, 20.928], [7.987, 10.09, 20.591], [6.964, 8.412, 20.403], [0.294, 3.047, 22.807], [3.012, 10.046, 22.61], [10.095, 6.552, 19.181], [9.679, 4.795, 23.094], [0.451, 8.518, 17.164], [4.079, 4.651, 20.974], [6.336, 4.614, 15.334], [1.126, 2.796, 19.905], [8.313, 1.3, 24.569], [1.765, 10.045, 24.195], [10.45, 1.249, 19.178], [9.031, 3.027, 18.993], [6.84, 8.648, 12.388], [9.679, 1.297, 23.094], [5.87, 1.297, 24.623], [7.014, 6.547, 24.196], [7.769, 3.011, 20.584], [3.063, 8.297, 24.568], [3.156, 6.279, 20.178], [3.063, 1.298, 24.563], [2.092, 5.057, 19.066], [8.31, 4.798, 24.566], [4.428, 4.798, 23.094], [9.349, 4.788, 20.945], [8.314, 8.297, 24.57], [8.263, 10.048, 22.612], [0.094, 4.568, 19.282], [5.542, 3.047, 22.809], [3.013, 6.547, 22.611], [5.871, 8.3, 24.62], [7.714, 1.32, 16.054], [0.29, 10.046, 22.808], [7.608, 6.627, 18.553], [4.431, 1.297, 23.092], [7.017, 10.047, 24.199], [5.542, 6.549, 22.806], [10.281, 1.573, 17.177], [7.974, 9.563, 14.553], [3.885, 2.172, 13.499], [6.787, 3.579, 17.407], [9.428, 9.01, 12.469], [5.109, 2.008, 16.893], [6.507, 6.268, 16.356], [7.177, 9.006, 17.116], [5.845, 2.55, 14.612], [9.416, 1.282, 20.979], [0.965, 0.217, 15.292], [8.334, 4.188, 15.388], [2.494, 3.907, 16.768], [3.953, 9.869, 19.483], [5.506, 0.249, 13.152], [3.152, 4.271, 13.104], [4.422, 6.046, 11.883], [9.982, 6.41, 15.877]]}, "structure_after_r2SCAN": {"cell_angstrom": [10.5, 10.5, 30.0], "elements": "Si O Si O Si O Si Si O O O Si O Si O O O Si O O O O Si O Si O O O O Si O O O O O O Si Si Si Si Si O O O O O Si O O O O O O O O O Si O O O Si Si O O O Si O Si O O Si Si O O Hf Hf O O Hf O Hf O O O O Hf Hf O Hf O Hf O O Hf O O O O O Hf O Hf O O O O Hf O O O O Hf O O Hf O O Hf Hf O O Hf O Hf Hf O Hf O O O Hf O O O Hf O O O O O O Hf Hf O O O Dy O O Dy O Ra O O Ra O Dy Ra O O Dy Ra", "tags": "010100001111110111111101100110010010111010000111100000100001010011010010121221122121122112221112211121211111221211112211122212121221221222121222111111111111111111", "positions_angstrom": [[3.743, 9.258, 7.474], [5.037, 4.372, 10.778], [0.996, 9.025, 6.632], [3.681, 1.982, 11.072], [5.669, 6.847, 7.64], [3.729, 0.395, 7.687], [1.188, 6.043, 6.313], [9.689, 3.949, 6.082], [8.422, 8.531, 9.915], [6.218, 5.296, 13.272], [8.259, 6.884, 13.585], [10.309, 1.469, 9.874], [1.017, 7.711, 10.435], [2.297, 1.054, 11.1], [6.398, 7.084, 9.065], [0.488, 3.427, 12.914], [8.652, 4.436, 12.445], [8.023, 8.467, 13.212], [0.321, 5.017, 10.221], [10.259, 10.445, 10.462], [7.456, 6.315, 11.175], [4.459, 4.402, 16.39], [3.985, 4.706, 6.434], [1.39, 4.93, 14.944], [5.356, 9.412, 11.963], [5.349, 4.508, 5.508], [6.988, 3.467, 7.342], [9.473, 2.505, 10.814], [8.771, 1.934, 13.31], [10.188, 5.199, 8.747], [9.614, 4.097, 7.709], [2.271, 10.078, 10.488], [8.946, 6.193, 9.032], [3.477, 3.138, 6.673], [2.071, 0.966, 12.694], [4.702, 2.614, 8.754], [7.655, 5.66, 12.614], [9.004, 9.603, 10.954], [4.866, 2.892, 10.33], [4.295, 1.884, 7.37], [9.494, 3.057, 12.366], [2.595, 9.152, 6.325], [4.532, 5.652, 7.685], [8.241, 4.316, 5.376], [0.747, 9.041, 8.243], [1.343, 1.919, 10.089], [1.345, 6.156, 10.855], [7.899, 0.272, 11.198], [2.832, 5.873, 10.455], [8.18, 1.117, 6.338], [0.695, 7.567, 5.966], [9.844, 1.242, 8.347], [0.072, 10.287, 6.144], [0.232, 5.026, 5.495], [5.576, 10.114, 10.446], [2.716, 5.594, 5.909], [6.854, 4.629, 6.191], [5.634, 1.477, 6.558], [7.288, 1.22, 8.749], [6.203, 2.143, 10.911], [9.772, 1.103, 6.696], [1.521, 4.64, 13.37], [5.046, 8.304, 7.137], [3.22, 8.6, 8.867], [1.148, 5.987, 12.494], [7.828, 7.03, 9.782], [6.85, 6.189, 6.7], [1.766, 8.857, 9.545], [0.929, 5.877, 7.924], [10.278, 2.436, 5.898], [6.706, 0.781, 10.22], [7.044, 1.832, 7.253], [6.67, 1.084, 19.898], [2.701, 2.901, 22.391], [8.607, 2.797, 16.677], [1.453, 6.393, 23.977], [5.556, 4.648, 24.401], [9.01, 9.872, 18.726], [0.217, 8.444, 18.952], [0.306, 4.644, 24.404], [1.453, 2.895, 23.977], [1.186, 10.288, 19.036], [7.951, 2.895, 22.391], [3.874, 1.278, 20.798], [-0.185, 4.112, 17.138], [9.364, 8.143, 22.873], [6.703, 2.896, 23.978], [4.257, 8.274, 12.064], [2.904, 2.8, 20.148], [0.308, 8.144, 24.398], [4.115, 8.147, 22.873], [5.23, 9.897, 22.588], [3.5, 2.577, 18.272], [5.839, 5.286, 18.031], [6.509, 4.456, 19.828], [0.308, 1.146, 24.4], [7.95, 6.398, 22.391], [4.864, 10.334, 17.062], [1.904, 7.792, 19.841], [7.152, 1.025, 14.021], [2.749, 4.649, 24.349], [8.11, 6.584, 20.172], [-0.021, 6.392, 22.588], [2.991, 2.057, 15.476], [4.401, 6.522, 18.777], [9.272, 8.219, 20.734], [7.777, 9.945, 20.342], [6.728, 8.299, 20.11], [-0.019, 2.896, 22.587], [2.699, 9.895, 22.39], [9.917, 6.416, 19.013], [9.366, 4.644, 22.874], [0.393, 8.366, 17.035], [3.809, 4.503, 20.778], [6.227, 4.5, 15.19], [0.894, 2.662, 19.711], [8.0, 1.149, 24.349], [1.452, 9.894, 23.974], [10.253, 1.087, 18.95], [8.819, 2.863, 18.771], [6.745, 8.572, 12.269], [9.366, 1.146, 22.873], [5.557, 1.146, 24.403], [6.701, 6.396, 23.976], [7.53, 2.844, 20.34], [2.75, 8.146, 24.348], [2.93, 6.133, 19.956], [2.749, 1.147, 24.342], [1.872, 4.913, 18.847], [7.997, 4.647, 24.346], [4.115, 4.647, 22.874], [9.068, 4.627, 20.723], [8.001, 8.146, 24.349], [7.949, 9.897, 22.392], [-0.128, 4.411, 19.083], [5.229, 2.896, 22.589], [2.7, 6.396, 22.391], [5.558, 8.148, 24.4], [7.491, 1.203, 15.942], [-0.023, 9.895, 22.587], [7.42, 6.435, 18.349], [4.117, 1.146, 22.872], [6.703, 9.896, 23.978], [5.229, 6.398, 22.586], [10.164, 1.428, 16.957], [7.861, 9.515, 14.42], [3.785, 2.159, 13.432], [6.664, 3.48, 17.185], [9.352, 8.909, 12.376], [4.97, 1.889, 16.746], [6.33, 6.185, 16.155], [6.892, 8.821, 16.9], [5.739, 2.49, 14.468], [9.158, 1.143, 20.762], [1.135, -0.04, 15.327], [8.204, 4.096, 15.216], [2.363, 3.837, 16.648], [3.884, 9.688, 19.35], [5.412, 0.175, 13.066], [3.09, 4.269, 13.064], [4.313, 6.003, 11.89], [9.755, 6.315, 15.864]]}, "notes_on_the_results": {"known_limit": "Where our DFT code holds a lanthanide's 4f shell in the core, it uses pslibrary's PAW files with an added f projector. That projector was set by agreement with VASP, so a repeat in VASP isn't wholly independent. "}, "run_times": ["melt and quench of 2 cells with the learned potential PET-MAD, 64 runs (162 atoms): 3,016 to 5,166 s each on 4 vCPUs (AMD EPYC, Intel Xeon).", "r²SCAN relaxation in our DFT code, 126 runs (162 atoms): 286 to 3,027 s each on 16 vCPUs (AMD EPYC, Intel Xeon).", "HSE06 single point in our DFT code, 4 runs (162 atoms): 567 to 840 s each on 16 vCPUs (AMD EPYC)."]}